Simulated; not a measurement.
{"subject": "Segregation of F to the coincidence interface of Mo(110) with Ti-terminated TiN(111)", "series": ["Guests at the coincidence interface of Mo(110) with Ti-terminated TiN(111), in which the guest changes", "F at the interfaces of Mo (bcc), in which the other material or the faces that meet changes"], "method": "Plane-wave PAW r²SCAN, at a cutoff of 570 eV, with no spin–orbit coupling, zero-point energy or entropy. The periodic cell has 175 sites and one guest for every 0.98 nm² of the interface, 7.7 Å from its images. Its size is fixed, and its second interface, whose atoms are held, is 13.5 Å away across the Mo. The learned potential PET-MAD proposed forms at the interface from 104 starts. r²SCAN relaxed 7 of those forms, mostly the likeliest to be lowest. The perfect crystal, in a cell of 128 sites, was searched likewise. The starts had the guest both on sites and in holes, and an atom that it replaces goes to the perfect crystal. A guest beside a vacancy wasn't tried, and a large one may lie lower there. Nor was it tried on the sites of the TiN or inside that, where it may lie lower. Relaxations ran to 0.015 eV/Å, looser than the program's default, on 4 k-points with a Gaussian smearing of 0.25 eV. Each energy is a single point on 24 k-points, at a smearing of 0.15 eV, with a search for lower electronic states, extrapolated to no smearing. In those the program solves a few k-points and interpolates to the rest, which isn't its default, and the search's trials take a coarser mesh. The other cells' meshes are about as dense. The other methods are such single points on r²SCAN's lowest structures, scaled to their own volume of Mo: PBEsol (510 eV, lengths × 0.9932) and RPBE (510 eV, lengths × 1.008). Neighbours are an element's atoms up to 1.25 times as far as its nearest. A segregation energy is a form's energy less that of the guest's lowest form in the perfect crystal, so a negative one means that the interface binds it. Whether the guest would dissolve or precipitate isn't tested.", "known_errors": "In our tests on 6 cases at interfaces, twice the area moved the lowest segregation energy by 0.04 eV on average (8% of the mean size, and at most 0.11 eV), and the change in the work of separation by 0.07 eV on average (8% of the mean size, and at most 0.18 eV). Harder searches on other potentials found a form over 0.05 eV lower, in the bulk or at the interface, in none of 20 random cases, and on the faces in 4 of 20. None of those tests had a compound wire or SiO2. ", "lab_check": "Too few measurements could be compared to pass or fail our segregation energies at interfaces. Against the only one, a loosely measured enthalpy at Al's interface with Al₂O₃, r²SCAN bound the guest too weakly, by 57% of the measured size.", "clean_interface": {"method": "r²SCAN", "surface_cells_of_wire_and_partner": [14, 13], "angle_between_their_shortest_lattice_vectors_deg": 0.8, "wire_strain_percent": 0, "partner_principal_strains_percent": [0.2, -2.7], "wire_thickness_A": 13.5, "partner_thickness_A": 9.7, "wire_atoms_in_a_full_layer": 14, "wire_atoms_added_at_the_interface": 0, "wires_outer_layers": [{"atoms": 14, "spacing_from_the_partners_first_layer_A": 2.35}], "pairs_across_the_interface": {"Mo-N": {"shortest_A": 3.59}, "Mo-Ti": {"shortest_A": 2.71, "within_3.77_A": {"pairs_per_nm2": 51.9, "mean_A": 3.07}}}, "work_of_separation_J_m2": 5.09, "work_of_parting_one_layer_within_the_wire_J_m2": 6.05, "found_by": "learned potentials' searches over translations and the number of the wire's atoms, with the lowest forms relaxed in r²SCAN. The orientation and termination were chosen, and the interface was kept sharp."}, "in_the_perfect_crystal": [{"form": "in place of Mo", "r²SCAN": {"site_without_the_guest": {"neighbours": "14 Mo at a mean 2.91 Å", "Voronoi_volume_A3": 15.6}, "guest_off_that_site_A": 1.08, "guest_to_neighbours_A": {"Mo": [2.16, 2.32, 2.32, 2.33, 2.33]}, "guest_Voronoi_volume_A3": 14.8, "largest_move_of_the_host_A": 0.09, "guest_Bader_charge_e": -0.79, "guest_Hirshfeld_moment_muB": 0.0}, "PBEsol": {"guest_Hirshfeld_moment_muB": 0.0}, "RPBE": {"guest_Hirshfeld_moment_muB": 0.0}}, {"form": "interstitial", "r²SCAN": {"nearest_site_of_the_clean_cell_A": 1.76, "guest_to_neighbours_A": {"Mo": [2.03, 2.03, 2.03, 2.03]}, "guest_Voronoi_volume_A3": 11.0, "largest_move_of_the_host_A": 0.28, "guest_Bader_charge_e": -0.82, "guest_Hirshfeld_moment_muB": 0.0, "above_the_lowest_eV": 0.34}}], "at_the_interface": [{"form": "interstitial, 0.3 Å from the plane, towards the TiN", "such_places_per_nm2": 1.02, "r²SCAN": {"nearest_site_of_the_clean_cell_A": 1.88, "guest_to_neighbours_A": {"Ti": [2.02, 2.03, 2.09], "Mo": [2.19, 2.2], "N": [2.64, 2.65, 2.66]}, "guest_Voronoi_volume_A3": 10.3, "largest_move_of_the_host_A": 0.14, "guest_Bader_charge_e": -0.85, "guest_Hirshfeld_moment_muB": 0.0, "segregation_energy_eV": -3.04}, "PBEsol": {"guest_Hirshfeld_moment_muB": 0.0}, "RPBE": {"guest_Hirshfeld_moment_muB": 0.0}}, {"form": "interstitial, 0.3 Å from the plane, towards the TiN", "such_places_per_nm2": 1.02, "r²SCAN": {"nearest_site_of_the_clean_cell_A": 1.9, "guest_to_neighbours_A": {"Ti": [2.02, 2.04, 2.07], "Mo": [2.15, 2.26], "N": [2.63, 2.66, 2.66]}, "guest_Voronoi_volume_A3": 10.3, "largest_move_of_the_host_A": 0.2, "guest_Bader_charge_e": -0.85, "guest_Hirshfeld_moment_muB": 0.0, "segregation_energy_eV": -3.01}}, {"form": "interstitial, 0.3 Å from the plane, towards the TiN", "such_places_per_nm2": 1.02, "r²SCAN": {"nearest_site_of_the_clean_cell_A": 1.85, "guest_to_neighbours_A": {"Ti": [2.01, 2.01, 2.12], "Mo": [2.15, 2.25], "N": [2.64, 2.64, 2.67]}, "guest_Voronoi_volume_A3": 10.4, "largest_move_of_the_host_A": 0.24, "guest_Bader_charge_e": -0.85, "guest_Hirshfeld_moment_muB": 0.0, "segregation_energy_eV": -2.99}}, {"form": "interstitial, 0.3 Å from the plane, towards the TiN", "such_places_per_nm2": 1.02, "r²SCAN": {"nearest_site_of_the_clean_cell_A": 1.84, "guest_to_neighbours_A": {"Ti": [2.02, 2.04, 2.04], "Mo": [2.12, 2.35], "N": [2.61, 2.64, 2.66]}, "guest_Voronoi_volume_A3": 10.3, "largest_move_of_the_host_A": 0.27, "guest_Bader_charge_e": -0.85, "guest_Hirshfeld_moment_muB": 0.0, "segregation_energy_eV": -2.88}}, {"form": "interstitial, 0.4 Å from the plane, towards the TiN", "such_places_per_nm2": 1.02, "r²SCAN": {"nearest_site_of_the_clean_cell_A": 1.8, "guest_to_neighbours_A": {"Ti": [1.99, 2.0, 2.11], "Mo": [2.1, 2.38], "N": [2.6, 2.62, 2.65]}, "guest_Voronoi_volume_A3": 10.5, "largest_move_of_the_host_A": 0.33, "guest_Bader_charge_e": -0.85, "guest_Hirshfeld_moment_muB": 0.0, "segregation_energy_eV": -2.84}}, {"form": "interstitial, 0.4 Å from the plane, towards the TiN", "such_places_per_nm2": 1.02, "r²SCAN": {"nearest_site_of_the_clean_cell_A": 1.8, "guest_to_neighbours_A": {"Ti": [2.01, 2.02, 2.02], "Mo": [2.09, 2.5], "N": [2.58, 2.62, 2.63]}, "guest_Voronoi_volume_A3": 10.2, "largest_move_of_the_host_A": 0.3, "guest_Bader_charge_e": -0.85, "guest_Hirshfeld_moment_muB": 0.0, "segregation_energy_eV": -2.69}}], "lowest_form": {"segregation_energy_eV": {"r²SCAN": -3.04, "PBEsol": -2.82, "RPBE": -2.58}, "agreement": "The methods agree on the sign. In r²SCAN, PBEsol and RPBE the interface binds the guest. They span 0.46 eV, or 15% of the largest."}, "cohesion": {"method": "The cell is parted between its two materials by 13 Å of vacuum, with a dipole correction, and relaxed. The change in the work of separation is the guest's energy on the faces less that in its lowest form at the interface (Rice and Wang's measure), so a positive one strengthens it and a negative one embrittles it. This is ideal brittle parting, with no plasticity, and it matters only as far as the guest gathers there. r²SCAN relaxed 7 of the potential's forms on the faces. The two materials stay joined at the cell's second interface.", "lab_check": "This sort missed its lab check, of the sign of a guest's effect on adhesion. With the guest in the lowest form that counted on either face, r²SCAN (in some cases r²SCAN+rVV10) had the right sign in 12 of 13 cases where it lowers a measured adhesion, and in 6 of 11 where it raises one (3 of 11 before we found values on oxides' faces unsound, and stopped counting them). With the guest kept on the wire's face those were 9 of 13 and 9 of 11. Most of the measurements are loose, and a bare face can be far more reactive than a real one.", "doubts": ["Some of these results are doubtful; see the notes after them."], "with_the_guest_on_the_face_of_the_wire": {"form": "added, 1.5 Å beyond the outermost plane of the face of Mo", "r²SCAN": {"guest_to_neighbours_A": {"Mo": [2.14, 2.28, 2.28]}, "largest_move_of_the_host_A": 0.09, "guest_Bader_charge_e": -0.75, "guest_Hirshfeld_moment_muB": 0.0, "change_in_work_function_eV": 0.0, "segregation_energy_eV": -5.29}, "PBEsol": {"guest_Hirshfeld_moment_muB": 0.0}, "RPBE": {"guest_Hirshfeld_moment_muB": 0.0}, "change_in_work_of_separation_eV_per_guest": {"r²SCAN": -2.25, "PBEsol": -2.41, "RPBE": -2.53}, "at_this_coverage": {"r²SCAN": {"J_m2": -0.37, "percent_of_the_clean_work": -7.2}}, "agreement": "The methods agree on the sign. In r²SCAN, PBEsol and RPBE it lowers the work of this parting, which isn't the easiest. They span 0.28 eV, or 11% of the largest."}, "with_the_guest_on_the_face_of_the_other_material": {"form": "added, 1.3 Å beyond the outermost plane of the face of TiN", "r²SCAN": {"guest_to_neighbours_A": {"Ti": [2.11, 2.13, 2.13], "N": [2.9, 2.94, 2.95]}, "largest_move_of_the_host_A": 0.04, "guest_Bader_charge_e": -0.83, "guest_Hirshfeld_moment_muB": 0.05, "change_in_work_function_eV": -0.06, "segregation_energy_eV": -6.55}, "PBEsol": {"guest_Hirshfeld_moment_muB": 0.04}, "RPBE": {"guest_Hirshfeld_moment_muB": 0.05}, "change_in_work_of_separation_eV_per_guest": {"r²SCAN": -3.5, "PBEsol": -3.69, "RPBE": -3.78}, "at_this_coverage": {"r²SCAN": {"J_m2": -0.57, "percent_of_the_clean_work": -11.2}}, "agreement": "The methods agree on the sign. In r²SCAN, PBEsol and RPBE it lowers the work of separation of the interface. They span 0.28 eV, or 7% of the largest."}, "notes_on_the_results": {"doubts": ["In r²SCAN, PBEsol and RPBE, on the faces, the cell without the guest is magnetic, and the guest can change its moments."]}}, "structure": {"about": "The lowest form at the interface, relaxed in r²SCAN, in Å, from the guest outwards. The interface is normal to z.", "cell": [[7.276, 2.573, 0.0], [-1.819, 12.863, 0.0], [1.408, 1.398, 23.122]], "atoms": "F 0.00 0.00 0.00; Ti -0.09 1.81 0.87; Ti -1.56 -0.95 0.88; Ti 1.63 -0.96 0.90; Mo -1.43 0.41 -1.61; Mo 1.43 0.39 -1.62; N 1.45 0.83 2.04; N -1.48 0.83 2.04; N 0.09 -1.72 2.03; Mo -0.58 -2.33 -1.57; Ti 0.03 -0.02 3.24; Mo 0.47 2.97 -1.50; Ti 2.86 1.68 0.87; Mo 2.15 -2.27 -1.50; Ti -2.99 1.70 0.85; Ti 0.23 -3.44 0.87; Mo 0.40 -0.94 -3.76; N -2.89 -1.76 2.08; Mo -2.28 2.94 -1.48; N -0.05 3.44 2.07; N 3.08 -1.75 2.06; Mo -0.50 1.65 -3.73; Mo -3.24 -2.21 -1.52; Ti -2.92 -0.02 3.26; Ti 1.43 2.56 3.26; Ti -1.35 -2.60 3.27; Ti -1.52 2.56 3.26; Ti 2.99 -0.02 3.27; Ti 1.61 -2.59 3.27; Mo -2.32 -0.93 -3.75; Ti -2.75 -3.47 0.88; Ti 1.41 4.28 0.85; Ti -1.50 4.28 0.85; Mo 3.21 2.96 -1.50; Mo 2.23 1.65 -3.74; Ti 3.20 -3.46 0.86; N -1.42 -0.88 4.51; N -0.01 1.69 4.51; N 1.52 -0.88 4.52; N 2.87 3.41 2.06; N -1.25 -4.29 2.03; N -2.97 3.42 2.05; Mo 3.13 -0.95 -3.77; N 1.70 -4.29 2.03; Mo 0.33 -4.85 -1.51; Mo -3.24 1.65 -3.73; Mo 1.30 -3.52 -3.75; Mo -1.44 -3.51 -3.75; Mo -2.42 -4.85 -1.50; N 2.92 1.69 4.52; N -2.94 1.69 4.51; N 0.14 -3.45 4.51; Mo -0.54 5.49 -1.48; Mo 1.31 4.22 -3.71; Mo -1.42 4.21 -3.70; Mo 3.05 -4.84 -1.50; Ti -1.44 0.83 5.77; Ti 1.48 0.82 5.77; Ti 0.07 -1.75 5.77; Ti -0.08 5.13 3.25; Ti 0.22 -5.15 3.25; Mo 2.23 5.50 -1.48; Mo 1.30 0.35 -5.96; Mo -1.42 0.36 -5.96; Ti -1.14 -6.02 0.85; Ti 1.79 -6.01 0.85; N -2.80 -3.46 4.52; N 1.41 4.27 4.51; Mo -0.52 -2.22 -5.96; N -1.51 4.27 4.51; N 3.10 -3.45 4.51; N 1.39 6.00 2.04; Mo 4.02 -3.52 -3.72; N -1.53 6.00 2.04; Mo -3.29 5.46 -1.49; Mo 0.40 2.93 -5.95; Ti -2.86 -1.75 5.77; Ti -2.73 -5.15 3.25; Ti -0.02 3.41 5.77; Ti 2.84 5.13 3.25; Mo 2.22 -2.23 -5.96; Ti 3.01 -1.75 5.77; Ti -3.01 5.14 3.25; Ti 3.15 -5.15 3.25; Mo -4.16 4.21 -3.70; N 0.01 -0.04 6.98; Mo -2.33 2.93 -5.94; Mo -3.25 -2.22 -5.97; Mo -0.53 -6.09 -3.71; Mo -4.15 0.36 -5.96; Ti 2.91 3.41 5.77; Ti -1.31 -4.32 5.76; Ti -2.95 3.41 5.77; Ti 1.63 -4.31 5.76; Mo 2.20 -6.09 -3.70; Ti 2.88 6.85 0.84; N -2.91 -0.03 6.97; N 1.45 2.55 6.97; N -1.47 2.56 6.97; N 2.93 -0.04 6.98; N -1.40 -2.62 6.98; N 1.54 -2.61 6.98; N -1.23 -6.02 4.50; N -2.63 -6.86 2.04; Mo 0.39 -4.80 -5.94; Mo -2.33 -4.80 -5.95; Mo -0.52 5.50 -5.93; N -0.11 6.85 4.50; Mo 3.12 -4.80 -5.94; Mo 0.40 -0.94 -8.19; Ti 1.43 -0.89 8.17; Ti -0.01 1.69 8.17; Ti -1.49 -0.89 8.17; Mo -0.52 1.64 -8.19; Mo 2.21 5.50 -5.93; Ti 1.39 5.99 5.77; Ti -1.56 5.98 5.77; Ti 4.59 -4.31 5.76; Mo -2.33 -0.94 -8.20; Mo 2.21 1.64 -8.19; N -0.05 5.13 6.97; N 2.83 6.84 4.50; N 0.19 -5.17 6.97; N 4.51 -2.61 6.98; Mo 3.13 -0.93 -8.19; Ti 2.88 1.69 8.17; Ti -2.91 1.70 8.17; Ti 0.06 -3.45 8.15; Mo -3.25 1.64 -8.18; Mo 1.30 -3.51 -8.18; Mo -1.42 -3.51 -8.18; N 2.88 5.13 6.97; N -2.99 5.13 6.97; N 3.16 -5.17 6.97; Mo 1.30 4.21 -8.17; Ti 4.37 -0.88 8.16; Mo -1.43 4.21 -8.17; Ti -1.46 4.28 8.16; Ti 1.46 4.28 8.17; Ti 3.03 -3.45 8.14; Mo -1.43 -7.37 -5.94; Mo -4.15 4.21 -8.16; Ti -1.26 -6.01 8.14; Mo -0.52 -6.08 -8.17; Mo 2.21 -6.08 -8.16; Mo 1.30 0.35 -10.42; Mo -1.44 0.35 -10.42; Mo -0.92 0.47 10.49; Ti -0.10 6.86 8.14; Mo -0.51 -2.22 -10.42; Mo 1.84 0.48 10.49; Mo -3.25 -6.08 -8.17; Mo 0.05 -2.07 10.52; Mo 0.38 2.92 -10.40; Mo 2.23 -2.22 -10.41; Mo 0.82 3.01 10.49; Ti 2.87 6.86 8.15; Mo -2.69 -2.08 10.51; Mo -2.35 2.91 -10.39; Mo 2.77 -2.07 10.52; Mo -1.92 3.00 10.51; Mo -3.24 -2.22 -10.42; Mo -4.17 0.35 -10.41; Mo 0.41 -4.80 -10.38; Mo 3.59 3.03 10.49; Mo 0.94 -4.67 10.51; Mo -1.78 -4.66 10.51; Mo -2.32 -4.80 -10.39; Mo -0.53 5.49 -10.37; Mo 3.13 -4.80 -10.37; Mo -0.08 5.57 10.54; Mo 2.20 5.49 -10.38; Mo 3.65 -4.69 10.52; Mo 2.63 5.57 10.53; Mo -2.76 5.58 10.54; Mo -1.43 -7.37 -10.36"}, "run_times": ["relaxations with the learned potential PET-MAD, which propose the guest's sites, 3 runs (128 to 175 atoms): 80 to 261 s each on 16 vCPUs (AMD EPYC, Intel Xeon).", "r²SCAN relaxation, 3 runs (128 to 129 atoms): 215 to 326 s each on 8 vCPUs (AMD EPYC).", "r²SCAN relaxation, in which at least one calculation stopped for want of memory: 594 s on 8 vCPUs (AMD EPYC).", "r²SCAN relaxation, 10 runs (129 to 176 atoms): 245 to 546 s each on 16 vCPUs (AMD EPYC, Intel Xeon).", "r²SCAN single point, with a search for lower electronic states, in the DFT code, 4 runs (128 to 175 atoms): 343 to 1,641 s each on 16 vCPUs (AMD EPYC).", "PBEsol stresses of the perfect crystal, for its lattice, in the DFT code (1 atoms): 5 s on 16 vCPUs (AMD EPYC).", "PBEsol single point, with a search for lower electronic states, in the DFT code, 7 runs (128 to 176 atoms): 28 to 46 s each on one H200.", "RPBE stresses of the perfect crystal, for its lattice, in the DFT code (1 atoms): 4 s on 16 vCPUs (AMD EPYC).", "RPBE single point, with a search for lower electronic states, in the DFT code, 7 runs (128 to 176 atoms): 18 to 44 s each on one H200.", "r²SCAN single point, with a search for lower electronic states, in the DFT code, 10 runs (175 to 176 atoms): 52 to 114 s each on one H200.", "r²SCAN relaxation, in which at least one calculation stopped for want of memory: 891 s on 16 vCPUs (AMD EPYC).", "r²SCAN relaxation, 9 runs (175 to 176 atoms): 40 to 83 s each on one H200."]}